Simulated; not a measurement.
{"formula": "Ag2CuSnSe4", "space_group": "I-4", "property": "surface energy and work function", "of": {"face": "(1 1 0)", "terminations": ["half a plane of Se, with AgSn at 0.14 Å beneath it as cut", "half a plane of Se, with AgCuSe2 at 1.96 Å beneath it as cut"]}, "method": {"name": "r²SCAN+rVV10 on a slab", "program": "dft", "known_error": "In our r²SCAN tests, work functions were 0.2 eV too low on average and up to 0.7 (37 faces of 16 crystals), and five elements' mean surface energies within 21% of measurement; compounds' are untested."}, "notes": ["The surface stress is rough: in our test on one face of a metal, it went from 0.8 to 1.9 N/m with the mesh and the thickness.", "The cut leaves half of one plane on each side, and a face that ends in a whole plane can have very different values.", "The cut breaks 6.3 Ag–Se (2.61 Å), 3.1 Sn–Se (2.57 Å) and 1.0 Cu–Se (2.37 Å) bonds per nm², for the two new faces together.", "The slab's two sides differ, so its energy and stress are their means, and any pair of numbers is in the order of the terminations.", "The slab is bare and stoichiometric. A learned potential (PET-OMat) chose its cut and starting positions, from which r²SCAN+rVV10 relaxed it, with its middle held. A reconstruction may have been missed, and no other thickness was tried.", "The values leave out spin–orbit coupling."], "caution": "Some of these results are doubtful; see the notes after them.", "values": {"mean_surface_energy_J_per_m2": 0.62, "work_function_eV": [5.26, 5.51], "mean_tensile_surface_stress_averaged_over_directions_N_per_m": 0.1, "outer_atoms_move_out_from_slab_middle_A": [{"Se": 0.34}, {"Se": -1.86}]}, "structure": {"cell": {"a": 5.938, "c": 11.357}, "sites": [["Ag", "2a", 0, 0, 0], ["Ag", "2c", 0, 0.5, 0.25], ["Cu", "2b", 0, 0, 0.5], ["Sn", "2d", 0, 0.5, 0.75], ["Se", "8g", 0.2306, 0.2366, 0.6176]], "relaxed_in": "r²SCAN+rVV10", "starting_structure": "a calculated one from the Alexandria database", "slab": {"atoms": 48, "thickness_A": 12.6, "surface_cell": {"a": 7.06, "b": 13.82, "gamma": 102.2}}}, "ground_state": {"method": "r²SCAN+rVV10", "program": "dft", "energy_above_hull_meV_per_atom": 27, "magnetic_order": "none"}, "notes_on_the_results": {"notes": ["Relaxing forms new Se–Se bonds of 2.41 Å.", "It moves Se atoms by up to 2.3 Å, so the values are of a face that has rearranged, and may no longer end as it was cut.", "Another cut of this face gives 0.52 J/m², as the mean of its two sides."]}, "run_times": {"this_property": ["The learned potential PET-OMat, first guess at the structure, which DFT may not use (8 atoms): 25 s on 4 vCPUs (AMD EPYC).", "The learned potential PET-OMat, screening and relaxations of candidate slabs, 3 runs (at most 112 atoms): from 72 s (1 face) to 6.3 min (14 faces) on 16 vCPUs, summing to 9.9 min.", "r²SCAN+rVV10 relaxation in a fixed cell, 7 runs (cell with vacuum): from 65 s (24 atoms, 36 k-points, 6 steps) to 10 min (48 atoms, 25 k-points, 7 steps) on 16 vCPUs, summing to 30 min.", "r²SCAN+rVV10 single point, 12 runs: from 48 s (8 atoms, 1,024 k-points) to 7.4 min (48 atoms, 50 k-points, cell with vacuum) on 16 vCPUs, summing to 25 min.", "Together these used 17 vCPU-hours.", "These runs were for 7 cuts of its faces together."]}}